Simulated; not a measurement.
{"material": "amorphous Ta₅₀Ti₄₀Bi₁₀ oxide", "nominal_atomic_percent": {"Bi": 3.12, "O": 68.75, "Ta": 15.62, "Ti": 12.5}, "how_its_cells_were_made": "The learned potential PET-MAD-S 1.6 cooled 6 melts of about 96 atoms (starting temperature 3700 to 4400 K) at 81 to 96 K/ps, with its pressure corrected to DFT's, to 45% of their starting temperature, and then to 300 K in a few ps. VASP, in r²SCAN+rVV10 without spin, then relaxed each glass's atoms and volume at 0 K. Springs kept the hot anions from pairing. So fast a quench leaves more disorder than a real glass has, and the composition may really crystallise or unmix.", "cell": "Number 1 of 6. One cell's values scatter about the glass's.", "atoms_in_the_cell": {"Bi": 3, "O": 66, "Ta": 15, "Ti": 12}, "structure": {"method": "A learned potential's quench, last relaxed in r²SCAN+rVV10 by our DFT code.", "cubic_cell_side_angstrom": 10.819, "positions_angstrom": {"Bi": [[5.86, 4.53, 2.04], [2.48, 9.93, 8.66], [9.42, 1.53, 3.09]], "O": [[5.98, 6.84, 9.48], [5.27, 0.13, 4.01], [1.54, 3.89, 4.3], [4.53, 3.01, 7.94], [0.98, 6.39, 3.72], [8.88, 7.72, 4.0], [6.72, 5.68, 3.63], [4.33, 0.22, 8.96], [9.89, 3.77, 2.8], [10.66, 6.04, 1.3], [0.93, 4.52, 6.89], [7.97, 0.49, 7.48], [7.85, 8.48, 6.18], [4.2, 6.61, 0.69], [7.82, 1.5, 4.49], [7.42, 10.15, 9.91], [6.85, 0.32, 1.68], [3.6, 2.13, 0.48], [0.15, 10.73, 9.36], [4.03, 4.57, 5.5], [8.14, 7.72, 0.7], [2.4, 8.01, 1.92], [2.46, 4.91, 9.84], [3.89, 4.68, 2.76], [5.04, 4.17, 10.26], [10.14, 9.86, 7.02], [0.03, 6.41, 9.2], [3.87, 9.28, 6.64], [8.7, 3.84, 8.13], [0.26, 1.68, 4.48], [4.01, 1.98, 5.31], [10.71, 1.89, 7.18], [10.62, 8.58, 0.17], [8.59, 5.27, 10.57], [5.57, 8.77, 0.73], [2.13, 7.38, 7.26], [2.23, 10.07, 0.07], [8.99, 1.56, 9.54], [2.02, 0.36, 5.89], [5.51, 2.88, 3.45], [5.58, 0.51, 6.48], [1.07, 1.53, 0.59], [6.28, 1.52, 9.52], [6.24, 8.53, 3.42], [0.77, 8.8, 4.8], [4.01, 10.25, 1.7], [3.48, 7.17, 4.75], [5.73, 7.19, 6.06], [7.9, 2.74, 0.63], [9.84, 10.35, 4.33], [10.34, 7.14, 6.37], [2.49, 2.17, 9.1], [4.15, 5.94, 7.83], [8.41, 7.5, 8.93], [2.88, 9.8, 4.06], [3.4, 8.16, 9.64], [6.61, 5.2, 7.74], [6.23, 8.89, 8.23], [1.03, 10.65, 2.41], [2.82, 1.78, 3.1], [8.05, 6.07, 6.09], [10.77, 3.6, 10.07], [9.44, 3.72, 5.51], [6.47, 3.33, 6.05], [1.69, 3.98, 1.48], [9.39, 0.19, 0.91]], "Ta": [[2.61, 0.79, 1.56], [0.54, 4.82, 2.65], [7.11, 7.11, 7.6], [7.14, 7.27, 4.48], [1.74, 3.2, 10.47], [4.2, 5.75, 9.86], [6.06, 1.74, 4.91], [6.33, 0.03, 8.19], [8.91, 3.53, 9.97], [0.69, 6.26, 7.47], [9.67, 8.82, 5.51], [3.39, 3.45, 4.09], [9.76, 6.89, 10.74], [6.9, 8.34, 10.29], [2.1, 7.88, 3.74]], "Ti": [[5.01, 4.41, 7.01], [1.0, 10.72, 4.34], [0.19, 10.36, 0.31], [7.99, 4.29, 6.53], [3.72, 10.78, 5.43], [7.86, 0.92, 0.15], [4.42, 2.1, 9.52], [3.9, 7.46, 6.49], [0.23, 3.07, 5.83], [9.81, 0.59, 8.02], [5.72, 10.03, 2.46], [3.61, 8.5, 0.6]]}}, "density": {"method": "The volume that VASP's r²SCAN+rVV10 gave after the learned potential's quench.", "known_error": "It was 4% from the measured density (root mean square) in 45 oxide glasses and dense films.", "g_per_cm3": 6.52}, "thermal_conductivity": {"method": "Calculated by the harmonic theory of Allen and Feldman, in r²SCAN+rVV10 without spin, by our plane-wave PAW DFT code. That relaxed the cell's atoms again at its volume, to 0.003 eV/Å, and found its force constants by perturbation theory, at 500 eV and Γ. They were interpolated to 4×4×4 wavevectors, with the long-ranged forces of the Born charges. A mode's diffusivity sums its couplings to the others by the heat flux, and we gave that sum's delta function a Gaussian's standard deviation of 1.2 meV, which is four spacings of the lower half of the modes. The modes have Bose–Einstein statistics, and the structure is frozen at every temperature. Anharmonicity, the long free paths of sound waves, any electrons' heat and a film's interfaces are left out.", "known_error": "It usually reads low, and it failed its check on films. For about 55 bulk oxide glasses at room temperature, it gave a median 0.8 of the measured value, and 0.65 to 1.1 for eight in ten. About a quarter of those were measured as diffusivities, which we multiplied by our own heat capacities. For 19 oxide and nitride films the median was 0.8 too, but that range was 0.5 to 1.6, and it predicted the changes between one laboratory's films no better than assuming none. In–Zn and In–Ga–Zn oxides read 0.45 to 0.75, and no oxide of Hf or Zr could be checked. Other temperatures are nearly unchecked, and the cold values can be much lower still, as Si₃N₄'s was at 100 K.", "cautions": ["Some of these results are doubtful; see the notes after them."], "at_300_k_w_per_m_k": 0.77, "along_x_y_and_z_at_300_k_w_per_m_k": [0.738, 0.822, 0.749], "by_temperature_w_per_m_k": {"100 K": 0.369, "150 K": 0.517, "200 K": 0.627, "250 K": 0.709, "300 K": 0.77, "400 K": 0.85, "500 K": 0.897, "600 K": 0.926}, "notes_on_the_results": {"cautions": ["In this cell, some interpolated modes away from Γ are imaginary, and are left out."]}}, "dielectric_response": {"method": "Perturbation theory in r²SCAN+rVV10 by our DFT code, on a shifted 2×2×2 mesh, with the ions' part from the harmonic modes at Γ. One soft mode can dominate that part in a cell.", "known_error": "These weren't themselves checked against measurements. In 356 oxide cells both constants were a median 2% above those of a method in VASP, whose static constant erred by about 25% against measured oxides. That one was 1.6 to 1.8 times too high for five of nine films with much La or Zr, and only 0.4 to 0.6 of the four highest measured constants, those of Nb₂O₅, SrTa₂O₆, LaLuO₃ and a bismuth borate.", "electronic_dielectric_constant": 4.84, "static_dielectric_constant": 24.5, "mean_born_charges_e": {"Bi": 4.48, "O": -2.6, "Ta": 6.27, "Ti": 5.36}}, "run_times": ["r²SCAN+rVV10 relaxation, perturbation theory with a field and Allen–Feldman sums in our DFT code (96 atoms): 474 s on 16 vCPUs (AMD EPYC)."]}